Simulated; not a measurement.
{"formula": "C22H14N4O4", "space_group": "P-1", "property": "relaxed structure and formation energy", "method": {"name": "r²SCAN+rVV10", "program": "dft", "known_error": "On molecular and organic crystals with hydrogen in our tests, none with a Hubbard U, it put 14 formation energies 0.1 eV per atom below their measured enthalpies, and made volumes 5% too small, on average. Its competing phases and elements may have used any of our builds. Put on one zero, their energies agreed within 0.13 meV per atom in nine of ten, but about one magnetic run in fifty ended in another state."}, "notes": ["The hull is built from a list of measured and predicted phases of these elements, in the same method. Most of those were relaxed by a learned potential and then loosely by DFT, which in a few left the potential's cell as it was.", "The formation energy leaves out zero-point energy, which matters with so much hydrogen, and in our tests those of compounds rich in N–H bonds lay 0.06 to 0.19 eV per atom below their measured enthalpies.", "The cohesive energy is relative to free atoms, and not to free molecules.", "An organic compound can lie far above the hull and still keep, since its bonds change only over high barriers.", "The groups are judged by their atoms' distances, and leave out bonds to metals.", "A label such as C1 counts that element's sites, in the structure's order.", "The formation energy is relative to graphite, H₂ molecules, O₂ molecules and N₂ molecules.", "Our list of phases has no other structure of this formula, so none was compared."], "caution": "Some of these results are doubtful; see the notes after them.", "structure": {"cell": {"a": 4.301, "b": 6.616, "c": 16.579, "alpha": 101.43, "beta": 90.5, "gamma": 105.57}, "sites": [["C", "2i", 0.0239, 0.3335, 0.4351], ["C", "2i", 0.0298, 0.9362, 0.162], ["C", "2i", 0.056, 0.1708, 0.3692], ["C", "2i", 0.0842, 0.809, 0.0872], ["C", "2i", 0.0973, 0.4991, 0.5804], ["C", "2i", 0.0973, 0.0362, 0.312], ["C", "2i", 0.1202, 0.3354, 0.5166], ["C", "2i", 0.1406, 0.9002, 0.2387], ["C", "2i", 0.232, 0.6497, 0.0873], ["C", "2i", 0.2858, 0.7362, 0.2376], ["C", "2i", 0.3287, 0.6114, 0.1625], ["H", "2i", 0.0002, 0.8363, 0.0295], ["H", "2i", 0.1756, 0.5008, 0.6428], ["H", "2i", 0.1721, 0.827, 0.7841], ["H", "2i", 0.2223, 0.8897, 0.8888], ["H", "2i", 0.2161, 0.208, 0.529], ["H", "2i", 0.2757, 0.5541, 0.03], ["H", "2i", 0.3669, 0.7055, 0.2947], ["O", "2i", 0.4357, 0.5887, 0.7718], ["O", "2i", 0.4882, 0.667, 0.9059], ["N", "2i", 0.1204, 0.9121, 0.8375], ["N", "2i", 0.4766, 0.4436, 0.1617]], "relaxed_in": "r²SCAN+rVV10", "before_relaxation": {"source": "a measured one from the Crystallography Open Database", "space_group": "P-1", "cell": {"a": 4.471, "b": 6.606, "c": 16.724, "alpha": 101.34, "beta": 91.27, "gamma": 105.66}, "sites": [["C", "2i", 0.0302, 0.3383, 0.4352], ["C", "2i", 0.0368, 0.9441, 0.1617], ["C", "2i", 0.067, 0.1765, 0.368], ["C", "2i", 0.0854, 0.8173, 0.088], ["C", "2i", 0.0929, 0.497, 0.5792], ["C", "2i", 0.1077, 0.0482, 0.3107], ["C", "2i", 0.1229, 0.3377, 0.5151], ["C", "2i", 0.1489, 0.9108, 0.237], ["C", "2i", 0.2327, 0.6598, 0.0882], ["C", "2i", 0.2941, 0.7493, 0.236], ["C", "2i", 0.3328, 0.6257, 0.1624], ["H", "2i", 0.0156, 0.8407, 0.0374], ["H", "2i", 0.1564, 0.4948, 0.6335], ["H", "2i", 0.157, 0.834, 0.7917], ["H", "2i", 0.204, 0.889, 0.8863], ["H", "2i", 0.2072, 0.2272, 0.5257], ["H", "2i", 0.2658, 0.5751, 0.0381], ["H", "2i", 0.3666, 0.724, 0.286], ["O", "2i", 0.4246, 0.5715, 0.7719], ["O", "2i", 0.4874, 0.6541, 0.9051], ["N", "2i", 0.1104, 0.9017, 0.8384], ["N", "2i", 0.4831, 0.4566, 0.1619]]}}, "values": {"formation_energy_eV_per_atom": 0.033, "energy_above_hull_meV_per_atom": 414, "cohesive_energy_eV_per_atom": 5.26, "band_gap_eV": 1.41, "gap_is_direct": false, "least_direct_gap_eV": 1.43, "density_g_per_cm3": 1.49, "volume_Å3_per_atom": 10.1, "magnetic_order": "none", "covalent_groups_of_non_metals_per_formula_unit": {"C22H14N4O4": 1}, "dimensions_of_bonding": 0, "is_polar": false, "nearest_neighbours_Å": {"H–N": 1.01, "C–H": 1.08, "C–C": 1.22, "O–N": 1.24, "C–N": 1.33}, "neighbours": {"C1 and C8": "3 C at 1.39 to 1.44 Å", "C2 and C11": "1 N at 1.33 to 1.42 Å and 2 C at 1.39 to 1.44 Å", "C3 and C6": "2 C (1 at 1.22 and 1 at 1.41 Å) (172 to 177° apart)", "C4, C5, C7, C9 and C10": "1 H at 1.08 to 1.09 Å and 2 C at 1.37 to 1.41 Å (C–C–C 120 to 121°)", "H1, H2, H5, H6 and H7": "1 C at 1.08 to 1.09 Å", "H3 and H4": "1 N at 1.01 Å, facing 1 O at 2.15 to 2.16 Å (N–H···O 126 to 131°)", "O1 and O2": "1 N at 1.24 to 1.25 Å", "N1": "2 H at 1.01 Å (115° apart) and 1 C at 1.33 Å", "N2": "2 O at 1.24 and 1.25 Å (122° apart) and 1 C at 1.42 Å"}, "lowest_mixture_of_other_formulas": [{"formula": "C", "share_of_atoms": 0.466}, {"formula": "NH4CH2O2N", "space_group": "Ibam", "share_of_atoms": 0.375, "formation_energy_eV_per_atom": -0.731, "structure_is_from": "the Materials Project"}, {"formula": "NH3·H2O", "space_group": "Pbca", "share_of_atoms": 0.159, "formation_energy_eV_per_atom": -0.675}], "energy_above_that_mixture_meV_per_atom": 414}, "measured": ["Measured at 133 K: a = 4.471 Å, b = 6.606 Å, c = 16.724 Å, α = 101.34°, β = 91.27° and γ = 105.66° (New J. Chem., 2017; COD 7056585). The relaxed volume is 4.4% smaller. In the measured cell, the relaxed fractional coordinates put every atom but H within 0.12 Å of its measured place, and every H within 0.21 Å. A measured place of H is often rough, above all where it was found with X-rays, which hardly see H and put it too near the atom that it is bonded to.", "Measured: volume 10.57 Å³/atom (133 K, diffraction)."], "notes_on_the_results": {"notes": ["DFT reaches this structure both by itself and after a learned potential has taken the relaxation's first steps. No distortion of lower symmetry was looked for, except any that an order of spins or orbitals brings, so the crystal may be unstable against one.", "The strongest bonds, judged by their lengths, form separate C₂₂H₁₄O₄N₄ groups, and the shortest contact between those is H–O at 2.15 Å. Between atoms other than H it is O–N at 2.87 Å.", "No moments survive from a start with parallel spins.", "The band gap is indirect, from the zone-boundary point k = (0.5, 0, −0.5) to a point near k = (0.39, 0.11, −0.42). At their nearest, the two edges' k-points lie 0.18 Å⁻¹ apart. The least direct gap lies at the zone-boundary point k = (0.5, 0, 0). Here k is in the reciprocal axes of the conventional cell.", "In our tests on crystals of molecules, so narrow a gap in r²SCAN+rVV10 was typically 25 to 40% narrower than HSE06's, which may itself be too narrow."]}, "run_times": {"relaxation_and_ground_state": ["The learned potential PET-MAD, first guess at the structure, which DFT may not use (44 atoms): 28 s on 4 vCPUs (AMD EPYC).", "r²SCAN+rVV10 single point, 2 runs (44 atoms, 24 k-points, spin-polarised): 11 s each on 16 vCPUs (AMD EPYC).", "r²SCAN+rVV10 relaxation, 5 runs (44 atoms): from 10 s (24 k-points, 2 steps) to 28 s (24 k-points, 12 steps) on 16 vCPUs (AMD EPYC), summing to 88 s.", "r²SCAN+rVV10 single point with band energies, 2 runs (44 atoms, 24 k-points): 13 s (bands at 45 k-points) and 17 s (bands at 92 k-points) on 16 vCPUs (AMD EPYC).", "Together these used 39 vCPU-minutes."]}}